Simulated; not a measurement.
{"formula": "Li4AmAs2", "space_group": "R-3m", "property": "magnetic ground state among collinear orders", "method": {"name": "r²SCAN", "program": "dft", "known_error": "On compounds of Ce, Yb and the actinides in our tests, it told rightly whether a magnet has a net moment or is an antiferromagnet in 29 of 41, and gave moments to 30 of 43 that have no magnetic order."}, "notes": ["The moments are spins alone, and a site's is that within a sphere whose radius is about 0.4 of its atom's shortest bond.", "The values with spin–orbit coupling rest on a further run, with no atom moved and the spins started along c. All the others leave it out.", "The polarisation is averaged over about 0.1 eV.", "Nearly all the compounds of Am from which the hull is built are copies of like elements' compounds, so a missing competing phase is likelier than usual.", "A partly filled 5f shell has several states in r²SCAN, and a calculation can end in one that is up to 0.1 eV per atom above the lowest, with another gap and another ranking of the magnetic orders. In our tests, r²SCAN's volumes for metals with moments on americium ran from 4 to 15% too large. In our tests against measurement, r²SCAN bound trivalent americium too weakly, by about 0.8 eV for each Am atom, and tetravalent by 0.4. So it can make americium divalent where it really isn't.", "The moments on americium are the spins alone, without the orbital moment. In trivalent americium, the usual kind, the orbital moment cancels the spin, so americium may really have no moment.", "r²SCAN can give a metal moments that are too large, or that the real one lacks, and can choose the wrong order."], "caution": "Some of these results are doubtful; see the notes after them.", "values": {"magnetic_order": "ferromagnetic", "kind_of_order_is_decided_in_this_method": true, "net_moment_μB_per_formula_unit": 7.0, "magnetisation_T": 0.64, "site_moments_μB": {"Am": 6.59, "As": -0.06}, "spin_polarisation_at_fermi_level_percent": 100, "whole_band_gap_of_the_insulating_spin_eV": 1.45, "with_spin_orbit": {"sizes_of_spin_moments_μB": {"Am": 6.37}, "net_spin_moment_μB_per_formula_unit": 6.86}, "without_it_on_the_same_k_points": {"sizes_of_spin_moments_μB": {"Am": 6.59}, "net_spin_moment_μB_per_formula_unit": 7.0}, "list_of_orders": [{"order": "parallel spins", "energy_meV_per_magnetic_atom": 0}, {"order": "spins opposed in none of the Am–Am pairs at 4.34 Å and all at 8.23 Å", "energy_meV_per_magnetic_atom": 8.4}, {"order": "spins opposed in 1/3 of the Am–Am pairs at 4.34 Å and 1/6 at 8.23 Å", "energy_meV_per_magnetic_atom": 40}, {"order": "spins opposed in 2/3 of the Am–Am pairs at 4.34 Å and 2/3 at 8.23 Å", "energy_meV_per_magnetic_atom": 59}]}, "structure": {"cell": {"a": 4.343, "c": 23.509}, "sites": [["Li", "6c", 0, 0, 0.1377], ["Li", "6c", 0, 0, 0.4266], ["Am", "3a", 0, 0, 0], ["As", "6c", 0, 0, 0.2497]], "relaxed_in": "r²SCAN", "starting_structure": "a guess, made by putting other elements into another crystal's structure, with its cell estimated from like compounds, by learned potentials and a fit to DFT's volumes"}, "ground_state": {"method": "r²SCAN", "program": "dft", "energy_above_hull_meV_per_atom": 8}, "notes_on_the_results": {"notes": ["By their coarse meshes of k-points, the list's energies can be several meV off.", "This is the lowest state found from five collinear starts. The list's distances and energies, per Am, are from rougher runs with fewer k-points, on the structure relaxed from parallel spins. With the full k-points, and relaxed only where that promised a gain, the best other state lies 8.8 meV per Am higher. The list leaves out further states, from +59 up.", "It is a half-metal, with its gap in the minority spin. DFT can miss strong correlation in the 5f bands of americium, so the real states at the Fermi level may be quite different.", "Spin–orbit coupling takes the ground state's density of states at the Fermi level from 0.17 to 0.38 per eV per atom."]}}